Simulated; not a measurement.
{"formula": "Ac4PdO7", "space_group": "C2/m", "property": "refractive index and optical absorption", "method": {"name": "r²SCAN by independent particles, moved to HSE06's gap, without excitons, local fields, phonons or spin–orbit coupling", "program": "dft", "known_error": "In our tests on 54 crystals with direct gaps over 1.2 eV, it missed the refractive index measured below the gap by 3% on average, while Abbe numbers were about a quarter too high, and absorption near the edge was often only half the measured."}, "notes": ["The onsets share the error of HSE06's gap. We have no test on such crystals, and in our tests on nine compounds of Pd, Pt or Ir without moments, none an oxide, fluoride or chloride, HSE06 missed the measured gap by 0.3 eV on average, either way.", "Coordinates of k are in the reciprocal axes of the conventional cell."], "caution": "Some of these results are doubtful; see the notes after them.", "structure": {"cell": {"a": 13.926, "b": 4.163, "c": 9.623, "beta": 132.91}, "sites": [["Pd", "2a", 0, 0, 0], ["Ac", "4i", 0.2539, 0, 0.8454], ["Ac", "4i", 0.4173, 0, 0.6183], ["O", "2b", 0, 0.5, 0], ["O", "4i", 0.0855, 0, 0.8924], ["O", "4i", 0.2049, 0, 0.556], ["O", "4i", 0.3683, 0, 0.3036]], "relaxed_in": "r²SCAN", "starting_structure": "a calculated one from the Alexandria database"}, "values": {"refractive_index_at_long_wavelengths": 2.12, "electronic_permittivity": 4.51, "refractive_index_at_589_nm": 2.21, "refractive_index_at_589_nm_by_polarisation": {"at 63° from c": 2.06, "along b": 2.25, "at 21° from a": 2.33}, "birefringence_at_long_wavelengths": 0.178, "birefringence_at_589_nm": 0.267, "abbe_number": null, "onset_of_direct_absorption_at_1_per_μm_eV": 2.29, "onset_above_band_gap_eV": 0.36, "onset_of_direct_absorption_at_10_per_μm_eV": 3.56, "direct_absorption_at_589_nm_per_μm": 0, "efficiency_of_an_ideal_solar_cell_0.5_μm_thick_by_direct_absorption_percent": 9.4}, "ground_state": {"method": "r²SCAN", "program": "dft", "energy_above_hull_meV_per_atom": 0, "magnetic_order": "none"}, "notes_on_the_results": {"notes": ["Every transition is moved up by 1.30 eV, which makes the least direct gap 2.24 eV, as in HSE06. The band gap in HSE06 is 1.94 eV, and without phonons nothing is absorbed between the two.", "The transition across r²SCAN's least direct gap, at the zone-boundary point k = (1, 0, −0.5), is forbidden or nearly so: its Kane energy 2|p|²/m is under 0.01 eV. No transition at that point up to 3.0 eV higher has a mean Kane energy of 1 eV.", "Some polarisation reaches 1 per μm at 2.25 eV, and at 3.28 eV all of them do, a spread of 1.03 eV. The first polarisation lies at 15° from a and the last at 65° from a, 80° apart. In between, the strongest absorption falls back to 1.0 per μm, at 2.78 eV.", "Up to 9 eV, the mean ε₂, smoothed by 0.1 eV, has peaks of 1.3 at 3.7 eV, 1.3 at 4.6 eV and 3.3 at 6.8 eV.", "The mean index rises by 0.0520 from 656 to 486 nm, for an Abbe number of 23.4, which doesn't count, since the crystal absorbs at or near those wavelengths.", "Sunlight (AM1.5G) offers 16.0 mA/cm² above the band gap of 1.94 eV, of which a film 500 nm thick on a mirror, with no reflection at its front, absorbs 6.4 by direct transitions. With only the radiative loss of a perfect absorber with that gap, a film's efficiency would be 9.4%. With so indirect a gap a real film also absorbs with a phonon's help, as silicon does, and could be far more efficient. That is as uncertain as the absorption near the edge.", "The shift exceeds the gap that it corrects, so the strength of the absorption near the edge is uncertain.", "Spin–orbit coupling, which is left out, narrows the least direct gap by 0.06 eV, and may move the onsets by as much.", "The remaining notes are on the crystal's structure and ground state.", "In our tests on compounds of Rh, Ir, Pd, Pt or Au with oxygen or a halogen, so narrow a gap in r²SCAN was typically 45 to 65% narrower than HSE06's, which may itself be too wide."]}, "run_times": {"this_property": ["HSE06 single point with band energies (12 atoms, 81 k-points, bands at 7 k-points): 26 s on 32 vCPUs (AMD EPYC).", "r²SCAN single point with independent-particle optics, 2 runs (12 atoms, 160 k-points): 58 s (1 k-point for the optics, 70 empty bands) and 33 min (95 empty bands, k·p interpolation between the k-points) on 4 vCPUs (AMD EPYC).", "Together these used 2.5 vCPU-hours."]}}